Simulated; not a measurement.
{"formula": "NiAgAu2", "space_group": "P4/mmm", "property": "Mössbauer parameters", "of": {"nucleus": "197Au"}, "method": {"name": "r²SCAN", "program": "dft", "known_error": "Those of linear gold(I) were 11 to 38% too small, and those of square-planar gold(III) up to 1.9 mm/s off, most of all where the measured one is near zero. These runs use the DFT code's usual PAW data, as the ground state did."}, "notes": ["The hyperfine field rests on the calculated magnetic order, leaves out its orbital and dipolar parts, which can be as large, and isn't given as a value. It has hardly been tested at this nucleus, and may be several times off.", "Spin–orbit coupling is left out, which can move the gradients at and beside Au. In our tests it moved some heavy elements' by next to nothing, and Bi's in Bi₂Se₃ by over half.", "The gradients are those of the magnetic state, whose order, uneven filling of the orbitals or slight distortion can give a site a gradient or an asymmetry that the structure's symmetry forbids."], "caution": "The crystal's structure or ground state is in some doubt; see the notes after the results.", "values": {"sites": {"Au": {"isomer_shift_mm_per_s": null, "quadrupole_splitting_mm_per_s": 0.4, "Vzz_1e21_V_per_m2": 3.78, "asymmetry": 0, "Vzz_axis": "along c", "contact_hyperfine_field_T": null}}}, "structure": {"cell": {"a": 2.92, "c": 7.355}, "sites": [["Ni", "1a", 0, 0, 0], ["Ag", "1b", 0, 0, 0.5], ["Au", "2h", 0.5, 0.5, 0.2222]], "relaxed_in": "r²SCAN", "starting_structure": "a calculated one from the Alexandria database"}, "ground_state": {"method": "r²SCAN", "program": "dft", "energy_above_hull_meV_per_atom": 74, "magnetic_order": "antiferromagnetic"}, "notes_on_the_results": {"notes": ["The parameters are for atoms at rest. Velocities are for the γ ray of 77.3 keV. The splitting has the sign of eQVzz, for the ground level's tabulated quadrupole moment Q of +547 mb (Stone, IAEA, INDC(NDS)-0833, 2021).", "At Au the isomer shift comes out as +1.43 mm/s.", "At Au the calculation gives a contact hyperfine field of zero.", "By Löwdin's projections in the DFT code, Au's d orbitals hold 9.75 electrons, and dxy + dx²−y² − (dxz + dyz)/2 − dz² is −0.01, with z along the axis of Vzz. These counts move charge from anions to cations, so they compare only between sites with like neighbours, and to about 0.03 electron. A positive imbalance makes Vzz more positive, but uneven p orbitals, which aren't counted, often outweigh it.", "The isomer shift is against a source in Pt, from the density at the nucleus by a straight line that is fitted to the measured shifts of 12 sites. It misses those by nearly a fifth of their range, so the shift isn't given as a value.", "The remaining notes are on the crystal's structure and ground state.", "Only some starts reach its moments, and DFT often gives such a metal moments that the real one lacks, so this one's may not be real."]}, "run_times": {"this_property": ["r²SCAN single point with electric field gradients (8 atoms, 3,087 k-points, spin-polarised): 1.8 min on 16 vCPUs (Intel Xeon).", "r²SCAN single point with electric field gradients on a coarser k-mesh as a check (8 atoms, 1,728 k-points, spin-polarised): 1.7 min on 4 vCPUs (Intel Xeon).", "r²SCAN single point (8 atoms, 1,728 k-points, spin-polarised): 32 s on 16 vCPUs (AMD EPYC).", "Together these used 44 vCPU-minutes."]}}